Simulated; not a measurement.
{"defect": "interstitial O", "place": "0.5 Å into the Si from interface 1, stretched Si(001) under SiO₂", "stack": "SiO₂ on stretched Si(001)", "series": ["interstitial O beside site 208 in a stack of SiO₂ on Si(001) (model 3), and in stacks of the same bonding, by the stack's biaxial strain"], "model": "The clean cell has 208 atoms and is 11.1 × 11.1 Å in the plane. It repeats 18 Å of Si and 12 Å of amorphous SiO₂, with no vacuum. In the plane the Si is stretched by 1.5% from r²SCAN's lattice constant (a = 5.444 Å), and the oxide with it. The film is one small, fully bonded network of about 2.1 g/cm³, which stands in for the glass. The channel's atoms with one, two and three bonds to O number 2, 5 and 2 at interface 1, and 2, 5 and 0 at interface 2. The cell has the bonds of a model of SiO₂ on Si(001). That is one of 48 networks that were annealed by switching bonds under a model of springs, with six H atoms on chosen sorts of site. The learned potential PET-MAD relaxed the lowest, and r²SCAN chose among eight for a low energy, a clean gap, a small field in the channel and a usual density. The cell was aged until 47 anneals and pushes with PET-MAD proposed nothing that r²SCAN put 0.01 eV lower. r²SCAN then relaxed its atoms and its period. A real interface has many local structures, and this is only one. The disorder of so small a cell leaves a built-in field of about 0.5 V/nm in the film, in HSE06, which shifts its levels with depth.", "method": "Plane-wave PAW DFT in our DFT code, with waves that fade out about a cutoff of 510 eV and end at 561, the one k-point (¼, ¼, ¼) and 0.01 eV of Gaussian smearing. The meta-GGA r²SCAN and the screened hybrid HSE06 each relaxed all the atoms, at a fixed lattice. The learned potential PET-MAD, which knows no charge, relaxed 110 starts near this site and proposed 14 forms. Rough neutral single points, and then the relaxed states' orbitals, suggested which charges could be stable with the Fermi level between about -1.6 and 2.5 eV on HSE06's scale below. No charge past ±4 was tried, nor past ±2 in a cell that differs from the clean one only by an O atom or an added H. r²SCAN relaxed the likeliest forms, and some that were built by rule, with the charge +1, 0, −1 or −2. In each charge that it held, it also relaxed any new form among the lowest two that another learned potential found from those forms and 32 or more distortions. That search had two rounds, whose starts and forms are counted together, repeats included. The second had more and other distortions, and handed up to twice as many forms to r²SCAN. HSE06 relaxed the lowest of them and further starts, with the charge +1, 0, −1 or −2. Each charge's lowest state was then solved again, in every functional, with a free spin and a search for lower electronic states. A charge counts only if it stays at the defect. Its periodic images are removed by this study's own solution of Komsa and Pasquarello's model, with a Gaussian charge and a fitted dipole between layers of calculated permittivity, lined up at the far atoms. As a check, HSE06 relaxed each state again in a cell of twice the area, without that search. A layer's band edges are calculated apart, in the same functional on a k-mesh, and lined up by the potential at its inner atoms. They are the bulk material's, and lack a thin layer's confinement, though a monolayer's are those of the lone sheet. A crystal's have r²SCAN's shift from spin–orbit coupling, which nothing else has, and a glass's lie in the tails of its bands. No energy has vibrations or temperature.", "known_errors": "Against 10 measured levels of dangling bonds at Si and SiC under SiO₂, HSE06 was 0.58 eV off on average (28% of the gap). That failed our check, as it did no better between like cases than predicting no change. On Si its +1/0 levels were on average 0.31 eV too low (28%), and its 0/−1 levels 0.13 eV too high (12%). On SiC those of a C adatom over a second-layer C, which may not be the measured centre, were 2.01 eV too high (62%). Against 46 measured levels of main-group defects in bulk crystals, placed in the middle of such stacks' channels, HSE06 gave a value for 43, and was 0.13 eV off on average (7% of the gap). That missed our marks, but beat predicting no change between like cases. Against 24 measured levels of transition metals placed likewise, HSE06 was 0.18 eV off on average (13% of the gap). That passed our check. Against 9 measured levels in insulators, which are less surely assigned, HSE06 gave a value for 7, and was 0.54 eV off on average (8% of the insulator's calculated gap), mostly too low. That missed our marks, but beat predicting no change between like cases. Against 36 measured valence offsets at insulators, HSE06 was 0.73 eV off on average (36% of their size), mostly too low. That missed our marks, but beat predicting no change between like cases. HSE06's isotropic hyperfine couplings were a median of 22% from 9 measured ones. That missed our marks, but beat predicting no change between like cases. A 4×4 k-mesh moved r²SCAN's formation energies of seven defects by up to 0.03 eV (about 1%) in a stack on Si that is 12 Å wide, and a Si vacancy's by 0.18 eV (about 5%) in one of 11 Å. The search for forms had one round unless the method says two, and it can miss a lower one, above all in a glass. After one round, a harder search put some charge over 0.1 eV lower in r²SCAN in 18 of 70 random defects, by 0.55 eV on average (19% of those formation energies) and up to 1.3. After two, a third round did so in 8 of 50 others, by 0.47 eV on average (23% of those formation energies) and up to 1.0. A state with fewer than two unpaired electrons had our DFT code's light search for lower electronic states, and its standard one lowered none of 180 such states. In 139 defects, VASP's r²SCAN levels on the same structures differed by 0.02 eV on average (0.8% of the first layer's HSE06 gap).", "notes": ["In HSE06 these atoms have left their sites in the clean stack, by up to 2.1 Å: in charge 0, O107 and O108. The energies and levels of such a charge include that rearrangement.", "In HSE06's charge 0 the added atom has pushed one of the stack's own over 2 Å away. The place given is the added atom's, and the trap may lie several Å from it.", "None of the other charges that were tried gave HSE06 a deep level in that range. This cell can't show a shallow level."], "conventions": "Edges, levels and orbitals count from each functional's own valence edge of Si, where that layer comes nearest to the defect. A formation energy has the Fermi level there, and exchanges atoms with O₂ molecules. Atoms keep their numbers in the clean stack. The near atoms' places count from the defect's centre, with z across the layers. Each is at its periodic image nearest that, so a bond may cross the cell's edge. An IAO charge is an atom's charge in our DFT code's intrinsic atomic orbitals.", "band_edges_eV": {"HSE06": {"Si": {"valence": 0.0, "conduction": 0.88}, "amorphous SiO₂": {"valence": -3.51, "conduction": 3.96}}, "HISS": {"Si": {"valence": 0.0, "conduction": 1.14}, "amorphous SiO₂": {"valence": -4.03, "conduction": 4.52}}, "TASK": {"Si": {"valence": 0.0, "conduction": 0.73}, "amorphous SiO₂": {"valence": -3.33, "conduction": 5.16}}, "r²SCAN": {"Si": {"valence": 0.0, "conduction": 0.51}, "amorphous SiO₂": {"valence": -2.94, "conduction": 3.43}}, "G₀W₀ from HSE06, in the bulk crystal, on HSE06's scale, with no like correction to the defect's levels": {"known_error": "G₀W₀'s edges aren't shown to be better than the hybrids'. It has no vertex terms or vibrations, its gap of Si is 1.41 eV, or 26% over the 1.12 measured at room temperature, and a start from r²SCAN made seven crystals' gaps 6 to 15% narrower.", "Si": {"valence": -0.55, "conduction": 0.61}}}, "lowest held charges as the Fermi level rises through the gap of Si": {"HSE06": ["0"], "HISS": ["0"], "TASK": ["0"], "r²SCAN": ["0"]}, "charge_states": [{"charge": "0", "in_HSE06": {"net_spin_moment_mu_B": 0, "atoms": [{"atom": "O209", "bonds_angstrom": {"Si97": 1.613, "Si102": 1.632}, "bond_angles_degrees": [148.0], "iao_charge": -0.9}, {"atom": "Si89", "bonds_angstrom": {"Si97": 2.305, "Si104": 2.331, "Si86": 2.353, "Si83": 2.385}, "bond_angles_degrees": [97.4, 103.7, 106.7, 108.9, 118.1, 120.4], "iao_charge": -0.23, "iao_charge_in_the_clean_stack": 0.48}, {"atom": "O107", "bonds_angstrom": {"Si97": 1.617, "Si90": 1.633}, "bond_angles_degrees": [134.7], "iao_charge": -0.9, "iao_charge_in_the_clean_stack": -0.92}, {"atom": "Si90", "bonds_angstrom": {"O108": 1.61, "O107": 1.633, "Si82": 2.32, "Si81": 2.4}, "bond_angles_degrees": [101.6, 102.2, 109.4, 111.5, 111.6, 118.7], "iao_charge": 1.06, "iao_charge_in_the_clean_stack": 0.47}, {"atom": "Si98", "bonds_angstrom": {"O108": 1.604, "O203": 1.622, "O208": 1.638, "Si95": 2.279}, "bond_angles_degrees": [101.8, 105.3, 108.1, 110.9, 113.0, 116.6], "iao_charge": 1.47, "iao_charge_in_the_clean_stack": 1.06}, {"atom": "Si97", "bonds_angstrom": {"O209": 1.613, "O197": 1.615, "O107": 1.617, "Si89": 2.305}, "bond_angles_degrees": [104.3, 105.1, 107.4, 109.7, 113.9, 116.7], "iao_charge": 1.47, "iao_charge_in_the_clean_stack": 1.45}, {"atom": "Si102", "bonds_angstrom": {"H109": 1.452, "O209": 1.632, "Si91": 2.317, "Si94": 2.329}, "bond_angles_degrees": [106.3, 106.5, 107.2, 108.4, 110.0, 118.0], "iao_charge": 0.71, "iao_charge_in_the_clean_stack": 0.0}, {"atom": "O108", "bonds_angstrom": {"Si98": 1.604, "Si90": 1.61}, "bond_angles_degrees": [148.3], "iao_charge": -0.92, "iao_charge_in_the_clean_stack": -0.89}], "new_bonds_angstrom": {"Si89–Si97": 2.3, "Si90–O107": 1.63, "Si97–O209": 1.61, "Si98–O108": 1.6, "Si102–O209": 1.63}, "broken_bonds_angstrom": {"Si89–O107": 3.14, "Si90–Si98": 3.09, "Si97–Si102": 3.12, "Si97–O108": 3.97}, "largest_move_of_a_host_atom_angstrom": {"within 5 Å": 2.09, "beyond": 0.51}, "included_correction_for_periodic_images_eV": 0.0, "near_atoms_angstrom": {"O209": [0.0, 0.0, 0.0], "Si97": [0.77, -1.41, -0.14], "Si102": [-1.0, 1.1, -0.67], "H109": [-1.64, 1.81, 0.42], "O197": [0.64, -2.08, 1.33], "O107": [2.29, -1.1, -0.58], "Si94": [-2.59, -0.1, -1.88], "Si91": [0.28, 2.66, -1.8], "Si89": [-0.03, -2.87, -1.73], "Si138": [0.25, -1.77, 2.86], "O177": [0.87, -0.34, 3.26], "Si90": [2.98, -0.23, -1.78], "Si81": [1.59, 1.22, -3.1], "Si86": [-1.25, -1.49, -3.2], "O144": [-2.63, -2.76, 0.1], "O173": [-1.37, -1.81, 3.16], "Si101": [-3.69, -1.6, -0.44], "O208": [3.0, 2.83, 0.18], "O108": [4.05, 0.66, -0.96], "Si104": [-1.59, -3.96, -0.39], "Si98": [4.38, 2.01, -0.17], "Si83": [1.47, -4.21, -3.01], "O203": [5.19, 1.55, 1.16], "Si82": [4.35, -1.54, -3.11], "Si95": [-5.21, 3.03, -1.58]}}, "change of HSE06's formation energy in a cell of twice the area, eV": 0.05, "higher_forms_without_the_electronic_search": {"r²SCAN": [{"eV_higher": 0.5, "net_spin_moment_mu_B": 0, "new_bonds_angstrom": {"Si97–O209": 1.62, "Si102–O209": 1.65}, "broken_bonds_angstrom": {"Si97–Si102": 3.04}}, {"eV_higher": 3.82, "net_spin_moment_mu_B": 0, "new_bonds_angstrom": {"Si99–O209": 1.62, "Si102–O209": 1.76}, "broken_bonds_angstrom": {"Si92–Si99": 3.76, "Si94–Si102": 2.83}}]}}], "to_add_to_HSE06's_formation_energies_eV": {"with O from amorphous SiO₂ that is in equilibrium with the element Si": 4.29}, "HSE06's levels beyond that range, without the electronic search, eV": {"0/−1": 4.26, "0/−2": 2.66}, "charges_tried_and_not_held": {"HSE06": {"+1": "a hole lay in the stack's own filled states, wholly or in part"}, "r²SCAN": {"+1": "a hole lay in the stack's own filled states, wholly or in part"}}, "agreement_of_the_functionals": {"formation_energies_of_one_sign": "1 of 1"}, "run_times": ["r²SCAN relaxation in our DFT code, 14 runs (208 to 209 atoms): 33 to 371 s each on 16 vCPUs (AMD EPYC, AMD EPYC 9755, Intel Xeon, Intel Xeon 6975P-C).", "search of the defect's forms with the learned potential PET-MAD, 2 runs (209 atoms): 272 to 605 s each on 16 vCPUs (Intel Xeon).", "r²SCAN single point with a search for lower states in our DFT code, 5 runs (208 to 209 atoms): 78 to 329 s each on 16 vCPUs (AMD EPYC, Intel Xeon, Intel Xeon 6975P-C).", "r²SCAN rough single points on the proposed forms in our DFT code, 4 runs (209 atoms): 34 to 84 s each on 16 vCPUs (AMD EPYC, Intel Xeon).", "relaxations with a learned potential, and not DFT, 4 runs (209 atoms): 6 to 11 s each on one shared H100.", "HSE06 relaxation in our DFT code, 5 runs (208 to 209 atoms): 196 to 703 s each on 16 vCPUs (AMD EPYC, Intel Xeon 6975P-C).", "HSE06 single point with a search for lower states in our DFT code (208 atoms): 25 s on one H200.", "HSE06 single point with a search for lower states in our DFT code (209 atoms): 938 s on 16 vCPUs (Intel Xeon).", "HISS single point with a search for lower states in our DFT code (209 atoms): 919 s on 16 vCPUs (AMD EPYC).", "HISS single point with a search for lower states in our DFT code (208 atoms): 53 s on one H200.", "TASK single point with a search for lower states in our DFT code, 2 runs (208 to 209 atoms): 73 to 101 s each on 16 vCPUs (AMD EPYC).", "HSE06 relaxation in our DFT code (416 atoms): 31 s on one H200.", "HSE06 relaxation in our DFT code (417 atoms): 1,181 s on 32 vCPUs (Intel Xeon)."]}